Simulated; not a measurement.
{"formula": "SrNiSi2O6", "space_group": "C2/c", "property": "band gap", "method": {"name": "HSE06, without phonons or spin–orbit coupling", "program": "dft", "known_error": "In our tests on 44 magnetic insulators of 3d metals, HSE06 missed the measured gap, mostly an edge of absorption, by 0.7 eV on average, and was usually too wide."}, "notes": ["Whether the gap is direct is judged in the zone of the magnetic cell, which is twice as large as the crystal's primitive cell and folds its bands.", "Excitations within a partly filled d shell can absorb light far below this gap.", "The remaining notes are on the crystal's structure and ground state.", "r²SCAN+U can choose the wrong magnetic order, or give one to a crystal that really has none."], "structure": {"cell": {"a": 9.822, "b": 9.184, "c": 5.261, "beta": 104.9}, "sites": [["Sr", "4e", 0, 0.1992, 0.25], ["Ni", "4e", 0, 0.5921, 0.25], ["Si", "8f", 0.2166, 0.0909, 0.7892], ["O", "8f", 0.1145, 0.4215, 0.1361], ["O", "8f", 0.1463, 0.2461, 0.7085], ["O", "8f", 0.1531, 0.0151, 0.0226]], "relaxed_in": "r²SCAN+U (U = 2.4 eV on Ni)", "starting_structure": "a calculated one from the Open Quantum Materials Database"}, "values": {"band_gap_eV": 5.78, "gap_type": "indirect", "least_direct_gap_eV": 5.83, "sizes_of_the_largest_moments_within_atomic_spheres_μB": {"Ni": 1.74}}, "ground_state": {"method": "r²SCAN+U", "program": "dft", "energy_above_hull_meV_per_atom": 0, "band_gap_eV": 4.5, "magnetic_order": "antiferromagnetic"}, "run_times": {"this_property": ["HSE06 single point with band energies (40 atoms, 12 k-points, bands at 6 k-points, spin-polarised): 78 s on 16 vCPUs (AMD EPYC)."]}}